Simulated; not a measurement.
{"formula": "MgNi2O3", "space_group": "Immm", "property": "phonon spectrum", "method": {"name": "harmonic phonons by finite displacements in r²SCAN+U", "program": "The DFT code for the forces and phonopy 4.13 for the interpolation, with our own scripts for the force constants and sums", "known_error": "In our tests of r²SCAN on magnetic insulators, mostly with a U, the highest optical frequency at Γ, without any longitudinal shift, was typically 1% from the measured one and at worst 35% (17 crystals), and the entropy, which lacks the spins' part, up to 22% too low (4)."}, "notes": ["The force constants are from frozen waves at 12 distinct wavevectors, on a superlattice that is at least 8 Å across.", "Its magnetic state has less symmetry than its space group, as has any distortion that comes with it, which can split modes, and where it makes two kinds of one named point, the softer is listed.", "The LO–TO splitting is from Born charges and ε∞ found by perturbation theory with PBEsol+U, on the crystal as relaxed in PBEsol+U, with a U of 6.2 eV on Ni, so the longitudinal modes and the highest frequency are less sure than the rest.", "The optical frequencies at Γ are without the shift of the longitudinal modes.", "On a superlattice under 10 Å across the displacements may be off by 5% or more, since it has few of the long waves on which they rest.", "The sums over the modes are given whether or not the crystal survives to each temperature, and leave out anharmonicity, thermal expansion and the spins' part.", "An instability between the calculated wavevectors could be missed, as could a weak one to a uniform strain.", "The Debye temperature is that of a Debye spectrum with the same mean frequency, and can lie far from the usual one, which rests on the sound waves.", "The dispersion's lines are in the reciprocal axes of the conventional cell, and run from Γ up to the wave that doubles the primitive cell. A point with * is interpolated, which is least sure for the lowest branches, and can make a real mode imaginary. At ζ = 0 the longitudinal modes have their shift for that direction. On a superlattice under 10 Å across, a low mode with * can be off by half or more, as one was in our test of HfVGe. The moments make some equivalent directions unlike. Each line is only one of those, and its indices don't say which.", "Wavevectors q are in the reciprocal axes of the conventional cell.", "The remaining notes are on the crystal's structure and ground state.", "In our tests on oxides of divalent Mn or Ni, the gap in r²SCAN with a U was mostly too narrow, by up to 1.8 eV.", "r²SCAN+U can choose the wrong magnetic order, or give one to a crystal that really has none."], "values": {"has_imaginary_modes": false, "highest_frequency_cm-1": 618, "optical_frequencies_at_gamma_cm-1": [208, 245, 259, 271, 311, 351, 389, 396, 401, 405, 417, 457, 483, 502, 509], "highest_longitudinal_frequency_at_gamma_cm-1": 618, "frequencies_at_zone_boundary_cm-1": {"q = (0, 0, 1)": [152, 152, 166, 172, 195, 228, 229, 314, 321, 375, 381, 406, 424, 437, 449, 507, 572, 600], "q = (0, 1/2, 1/2)": [157, 172, 175, 195, 217, 246, 257, 347, 358, 360, 385, 392, 401, 417, 418, 542, 562, 578], "q = (1/2, 0, 1/2)": [190, 199, 202, 204, 233, 270, 281, 324, 388, 395, 406, 427, 431, 450, 465, 506, 524, 543], "q = (1/2, 1/2, 0)": [212, 219, 219, 229, 252, 280, 311, 355, 358, 370, 406, 417, 433, 434, 460, 505, 523, 563]}, "dispersion_cm-1": {"(ζ, 0, 0)": {"ζ = 0": [0, 0, 0, 208, 245, 259, 271, 311, 351, 396, 400, 401, 405, 457, 483, 502, 509, 617], "ζ = 1/4*": [121, 127, 194, 229, 233, 249, 294, 325, 326, 384, 407, 436, 447, 458, 477, 484, 491, 604], "ζ = 1/2*": [191, 199, 202, 204, 230, 270, 281, 326, 366, 397, 427, 429, 432, 448, 466, 502, 514, 551], "ζ = 3/4*": [160, 166, 175, 183, 214, 260, 305, 330, 336, 401, 412, 418, 431, 433, 488, 490, 536, 537], "ζ = 1": [152, 152, 166, 172, 195, 228, 229, 314, 321, 375, 381, 406, 424, 437, 449, 507, 572, 600]}, "(0, ζ, 0)": {"ζ = 0": [0, 0, 0, 208, 245, 259, 271, 312, 351, 389, 396, 403, 417, 457, 482, 502, 509, 609], "ζ = 1/4*": [86, 86, 151, 202, 239, 247, 253, 349, 364, 385, 389, 401, 418, 420, 428, 532, 536, 593], "ζ = 1/2*": [151, 151, 186, 206, 214, 237, 266, 361, 364, 374, 378, 381, 381, 418, 427, 537, 571, 571], "ζ = 3/4*": [163, 166, 175, 175, 191, 226, 263, 336, 338, 375, 378, 381, 403, 429, 442, 506, 580, 597], "ζ = 1": [152, 152, 166, 172, 195, 228, 229, 314, 321, 375, 381, 406, 424, 437, 449, 507, 572, 600]}, "(0, 0, ζ)": {"ζ = 0": [0, 0, 0, 208, 245, 259, 271, 311, 356, 389, 396, 403, 417, 457, 483, 502, 509, 618], "ζ = 1/4*": [41, 43, 72, 205, 238, 257, 260, 313, 355, 375, 403, 407, 420, 450, 486, 489, 525, 617], "ζ = 1/2*": [82, 86, 139, 199, 220, 235, 248, 317, 347, 366, 401, 404, 434, 438, 464, 499, 544, 613], "ζ = 3/4*": [121, 126, 187, 190, 193, 217, 235, 320, 328, 369, 390, 405, 428, 445, 445, 505, 562, 606], "ζ = 1": [152, 152, 166, 172, 195, 228, 229, 314, 321, 375, 381, 406, 424, 437, 449, 507, 572, 600]}}, "density_of_states": {"bin_width_cm-1": 40, "percent_of_modes": [0, 0, 1, 3, 8, 14, 7, 4, 8, 14, 15, 7, 5, 7, 4, 1]}, "mean_frequency_cm-1": 351, "mean_frequency_by_element_cm-1": {"Mg": 341, "Ni": 233, "O": 433}, "debye_temperature_of_the_mean_frequency_K": 673, "widest_gap_cm-1": 0, "zero_point_energy_meV_per_atom": 65.3, "vibrational_free_energy_meV_per_atom": {"50 K": 65, "100 K": 65, "200 K": 58, "298 K": 45, "600 K": -33, "1000 K": -193}, "vibrational_entropy_J_per_K_mol_atoms": {"50 K": 0.3, "100 K": 2.5, "200 K": 9.8, "298 K": 16.7, "600 K": 32.0, "1000 K": 44.2}, "isochoric_heat_capacity_J_per_K_mol_atoms": {"50 K": 1.1, "100 K": 6.1, "200 K": 15.1, "298 K": 19.5, "600 K": 23.4, "1000 K": 24.4}, "isochoric_specific_heat_at_298_K_J_per_g_K": 0.616, "mean_on_site_force_constant_N_per_m": {"Mg": 178, "Ni": 209, "O": 185}, "rms_displacement_along_one_axis_at_298_K_Å": {"Mg": 0.065, "Ni": 0.059, "O": 0.065}, "rms_displacement_along_one_axis_at_0_K_Å": {"Mg": 0.047, "Ni": 0.037, "O": 0.051}, "rms_displacement_by_axis_at_298_K_Å": {"Mg": {"a": 0.063, "b": 0.066, "c": 0.065}, "Ni": {"a": 0.059, "b": 0.058, "c": 0.059}, "O": {"a": 0.065, "b": 0.065, "c": 0.065}}}, "structure": {"cell": {"a": 2.97, "b": 4.188, "c": 8.854}, "sites": [["Mg", "2a", 0, 0, 0], ["Ni", "4i", 0, 0, 0.3326], ["O", "2d", 0.5, 0, 0.5], ["O", "4j", 0.5, 0, 0.166]], "relaxed_in": "r²SCAN+U (U = 2.4 eV on Ni)", "starting_structure": "a calculated one from the Open Quantum Materials Database"}, "ground_state": {"method": "r²SCAN+U", "program": "dft", "energy_above_hull_meV_per_atom": 3, "magnetic_order": "antiferromagnetic"}, "notes_on_the_results": {"notes": ["The zone's boundary is listed only where a wave doubles the cell. The softest mode there has 88% of its kinetic energy on Ni and 12% on O, and moves the atoms mostly along a. Ni moves furthest.", "The spectrum has no gap wider than 6 cm⁻¹.", "The forces are those of its calculated antiferromagnetic order at 0 K."]}, "run_times": {"this_property": ["r²SCAN+U single point, 23 runs (12 atoms, 96 k-points, spin-polarised): 22 to 32 s each on 4 vCPUs (AMD EPYC), summing to 10 min.", "r²SCAN+U single point, 79 runs (spin-polarised): from 13 s (24 atoms, 48 k-points) to 1.8 min (72 atoms, 16 k-points) on 16 vCPUs (AMD EPYC), summing to 59 min.", "PBEsol+U single point (12 atoms, 120 k-points, spin-polarised): 12 s on 4 vCPUs (AMD EPYC).", "PBEsol+U single point (12 atoms, 400 k-points, spin-polarised): 11 s on 16 vCPUs (AMD EPYC).", "PBEsol+U relaxation (12 atoms, 120 k-points, spin-polarised, 5 steps): 9 s on 16 vCPUs (AMD EPYC).", "PBEsol+U single point with band energies, 2 runs (12 atoms, 400 k-points, spin-polarised): 10 s (bands at 45 k-points) and 13 s (bands at 169 k-points) on 16 vCPUs (AMD EPYC).", "PBEsol+U DFPT permittivity and Born charges with their ground state (12 atoms, 120 k-points, 320-point k-mesh for the field's response in a reduced basis, spin-polarised): 4.2 min on 16 vCPUs (AMD EPYC).", "phonopy, phonon spectrum and thermal properties from given force constants (6 atoms): 4 s on 4 vCPUs (AMD EPYC).", "phonopy, phonon density of states from given force constants (6 atoms): 3 s on 4 vCPUs (AMD EPYC).", "phonopy, phonon dispersion from given force constants (6 atoms): 2 s on 4 vCPUs (AMD EPYC).", "Together these used 18 vCPU-hours."]}}